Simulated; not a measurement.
{"conductor": "CoAl (CsCl type)", "space_group": "Pm-3m (221)", "shape": "a free-standing wire along [111]", "atoms_in_the_bare_cut's_repeat": "Al7Co7", "nominal_diameter_nm_at_PBEsol's_lattice": 0.64, "series": ["The wires of CoAl (CsCl type) along [111]"], "about": "The ballistic conductance counts the channels that are open along the current, with the atoms at rest. It's the most that this perfect periodic structure could pass, with ideal contacts, and isn't a resistivity: a real line conducts far less once it's longer than a mean free path, and roughness can scatter its surface's states most.", "method": "Plane-wave PAW DFT in VASP, in PBEsol, r²SCAN and RPBE, at 450 eV, with the datasets Al and Co, about 11 Å of vacuum and no dipole correction. The structure is PBEsol's, and in r²SCAN and RPBE it's scaled evenly to that method's own bulk volume, without being relaxed again. The self-consistent run, which gives the work function, has a Gaussian smearing of 0.06 eV, and k-points that span 60 Å or more. In its fixed potential we took the bands and their slopes at 39 k-points in PBEsol, on a mesh that is 3 times as fine near the Fermi level. Our own script then continued each level linearly across its cell of that mesh, found the chemical potential at 300 K, and averaged the number of open channels over the electrons' energies. The bulk's values are calculated likewise, along the same direction. The nominal diameter and cross-section are those of a cylinder that holds the conductor's atoms at the bulk's mean volume for an atom. The excess energy is at 0 K, over as much of the bulk crystal as its atoms make. 1 fΩ m² is 10⁻¹⁵ Ω m², and one quantum is 77.5 µS.", "structure_found_by": "Of the round cuts of about this diameter through the crystal, we took the one that breaks the fewest bonds for its girth and keeps near the formula, by a count of bonds and not by DFT. It keeps PBEsol's bulk lattice along its axis, in the shortest repeat. PBEsol relaxed all its atoms, both as cut and from a shaken start with no symmetry. The shaken one ended no lower, to within 6 meV, so PBEsol then relaxed the other. Longer repeats and other packings weren't searched, so it needn't be the lowest form, and a real wire might reconstruct or break up. PBEsol's relaxation has 0.1 eV of smearing, and k-points that span 40 Å or more. With those it also tried a start with parallel moments and one with mixed signs. The cell is 0.359 eV lower with moments, so it was relaxed again with them, and the other methods start from those. Each method's final run also started from larger moments, whose state is taken, with no further relaxation, if it's over 3 meV lower. PBEsol was also searched again with its final run's settings, from parallel and mixed moments, and the lowest settled state is taken if it's over 3 meV lower, in that method alone and with no further relaxation. Another magnetic order may be lower still.", "tests": "Our sums gave free electrons' exact conductance within 1% in one, two and three dimensions, but they can miscount at a node or a small gap, usually upwards, unless the mesh there is very fine. Several metals' bulk conductances are within about 1% of those that a second code, our DFT code, gave by another method, and CoSi's and CuAl2's within 3%. A finer mesh moved most tested bulks' by at most about 1%. In six wires, of Cu, Ru, Mo, NiAl, CoSi and NbAs, a cutoff of 600 eV, 5 Å more vacuum or denser k-points in the self-consistent run moved r²SCAN's conductance by at most 1.3%, its excess energy by 0.2% and its work function by 0.09 eV (2%). Two other settings matter more. ", "lab_check": "The conductance hasn't been checked against measurements. The work functions missed our check, on 24 clean faces of ten elements, in films of 1.5 nm or more, against Derry, Kern and Worth's recommended values (as arXiv:1902.07811 quotes them). On average r²SCAN's were 0.28 eV (5.9%) off, PBEsol's 0.20 eV (4.2%) and RPBE's 0.41 eV (8.7%), mostly too low, where our mark was 5%. Their changes between faces were 38 to 43% off, against a mark of 35%, though about 89% had the right sign.", "doubts": ["Some of these results are doubtful; see the notes after them."], "results": {"PBEsol": {"ballistic_conductance_along": {"[111]": {"in_quanta_of_2e2_over_h": 3.09, "per_area_of_the_cross_section_per_fOhm_m2": 0.744, "the_bulk's_per_fOhm_m2": 0.439, "over_the_bulk's": 1.69, "quanta_with_the_chemical_potential_shifted_by_eV": {"-0.2": 3.49, "-0.1": 3.34, "+0.1": 3.89, "+0.2": 4.07}, "percent_in_the_up_spin": 48, "conductivity_over_the_bulk's_if_all_states_had_one_lifetime": 1.26}}, "density_of_states_at_the_chemical_potential_per_eV_and_atom_of_the_conductor": 0.7, "the_bulk's_density_of_states": 0.343, "work_function_eV": 4.54, "excess_energy_eV_per_atom": 1.255, "excess_energy_per_nominal_surface_J_m2": 2.86, "moments_in_the_atoms'_spheres_muB": {"least": -0.03, "most": 0.7, "sum": 4.42}}, "r²SCAN": {"lengths_scaled_by": 0.9994, "ballistic_conductance_along": {"[111]": {"in_quanta_of_2e2_over_h": 1.87, "per_area_of_the_cross_section_per_fOhm_m2": 0.449, "the_bulk's_per_fOhm_m2": 0.379, "over_the_bulk's": 1.18, "quanta_with_the_chemical_potential_shifted_by_eV": {"-0.2": 1.7, "-0.1": 1.29, "+0.1": 3.33, "+0.2": 3.66}, "percent_in_the_up_spin": 100, "conductivity_over_the_bulk's_if_all_states_had_one_lifetime": 1.15}}, "density_of_states_at_the_chemical_potential_per_eV_and_atom_of_the_conductor": 0.314, "the_bulk's_density_of_states": 0.299, "work_function_eV": 4.35, "excess_energy_eV_per_atom": 1.17, "excess_energy_per_nominal_surface_J_m2": 2.67, "moments_in_the_atoms'_spheres_muB": {"least": -0.5, "most": 1.21, "sum": 6.48}}, "RPBE": {"lengths_scaled_by": 1.0172, "ballistic_conductance_along": {"[111]": {"in_quanta_of_2e2_over_h": 3.2, "per_area_of_the_cross_section_per_fOhm_m2": 0.743, "the_bulk's_per_fOhm_m2": 0.421, "over_the_bulk's": 1.76, "quanta_with_the_chemical_potential_shifted_by_eV": {"-0.2": 3.42, "-0.1": 2.5, "+0.1": 4.74, "+0.2": 4.82}, "percent_in_the_up_spin": 53, "conductivity_over_the_bulk's_if_all_states_had_one_lifetime": 1.39}}, "density_of_states_at_the_chemical_potential_per_eV_and_atom_of_the_conductor": 0.66, "the_bulk's_density_of_states": 0.374, "work_function_eV": 4.32, "excess_energy_eV_per_atom": 1.045, "excess_energy_per_nominal_surface_J_m2": 2.3, "moments_in_the_atoms'_spheres_muB": {"least": -0.03, "most": 0.81, "sum": 4.99}}}, "agreement_on_the_conductance_per_area": {"[111]": {"range_across_methods_as_percent_of_their_mean": 46, "it_is": "above the bulk's in every method"}}, "inside_the_wire": {"about": "In PBEsol. The shares of the conductance along [111] weigh each state by its projections on the atoms' spheres, which favour d orbitals.", "a_bond_joins_atoms_of_the_ideal_cut_within_A": 2.93, "percent_of_the_bulk's_bonds_lost": 37, "mean_change_in_a_bond's_length_percent": -1.7, "widest_distance_across_between_nuclei_A": 4.6, "percent_of_atoms_that_lost_a_bond": 86, "percent_of_the_conductance_on_those": 93}, "structure_in_PBEsol": {"repeat_A": [[4.8899, 0.0, 0.0]], "currents'_directions": {"[111]": [1.0, 0.0, 0.0]}, "atoms_A": [["Co", 0.0, 3.9, 6.755], ["Al", 2.445, 3.9, 6.755], ["Al", 4.106, 2.754, 8.74], ["Al", 4.106, 2.754, 4.77], ["Co", 3.22, 4.992, 8.647], ["Co", 1.67, 6.085, 6.755], ["Co", 1.67, 2.808, 8.647], ["Co", 3.22, 4.992, 4.863], ["Co", 3.22, 1.715, 6.755], ["Co", 1.67, 2.808, 4.863], ["Al", 0.784, 5.046, 8.74], ["Al", 4.106, 6.193, 6.755], ["Al", 0.784, 5.046, 4.77], ["Al", 0.784, 1.607, 6.755]], "their_moments_muB": [0.3, -0.03, -0.01, -0.01, 0.7, 0.7, 0.7, 0.7, 0.7, 0.7, -0.01, -0.01, -0.01, -0.01]}, "notes_on_the_results": {"doubts": ["In PBEsol a start from larger moments didn't settle or gave no result.", "In r²SCAN the conductance changes by over half within 0.1 eV of the chemical potential, so a small error in the levels would move it much."]}, "run_times": ["PBEsol relaxation of a bulk crystal, in VASP (2 atoms): 5 s on 16 vCPUs (AMD EPYC).", "PBEsol bands of a bulk crystal, in VASP (2 atoms): 82 s on 16 vCPUs (AMD EPYC).", "r²SCAN relaxation of a bulk crystal, in VASP, 2 runs (2 atoms): 16 to 30 s each on 16 vCPUs (AMD EPYC).", "r²SCAN bands of a bulk crystal, in VASP (2 atoms): 194 s on 16 vCPUs (AMD EPYC).", "RPBE relaxation of a bulk crystal, in VASP, 2 runs (2 atoms): 6 to 12 s each on 16 vCPUs (AMD EPYC).", "RPBE bands of a bulk crystal, in VASP (2 atoms): 70 s on 16 vCPUs (AMD EPYC).", "PBEsol relaxation of a wire, in VASP, 4 runs (14 atoms): 44 to 162 s each on 32 vCPUs (AMD EPYC, Intel Xeon).", "PBEsol single point of a wire, in VASP, 5 runs (14 atoms): 85 to 533 s each on 32 vCPUs (AMD EPYC, Intel Xeon).", "PBEsol bands of a wire, in VASP (14 atoms): 498 s on 32 vCPUs (AMD EPYC).", "PBEsol single point of a bulk crystal, in VASP (2 atoms): 15 s on 16 vCPUs (Intel Xeon).", "r²SCAN bands of a wire, in VASP (14 atoms): 1,002 s on 32 vCPUs (Intel Xeon).", "r²SCAN single point of a wire, in VASP (14 atoms): 363 s on 32 vCPUs (Intel Xeon).", "r²SCAN single point of a bulk crystal, in VASP (2 atoms): 38 s on 16 vCPUs (Intel Xeon).", "RPBE bands of a wire, in VASP (14 atoms): 405 s on 32 vCPUs (AMD EPYC).", "RPBE single point of a wire, in VASP (14 atoms): 118 s on 32 vCPUs (AMD EPYC).", "RPBE single point of a bulk crystal, in VASP (2 atoms): 17 s on 16 vCPUs (AMD EPYC)."]}